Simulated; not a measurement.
{"formula": "SrY3Se4", "space_group": "Cmmm", "property": "relaxed structure and formation energy", "method": {"name": "r²SCAN+rVV10", "program": "dft"}, "notes": ["A learned potential took the relaxation's first steps, and DFT finished it. No distortion of lower symmetry was looked for, except any that an order of spins or orbitals brings, so the crystal may be unstable against one.", "The hull is built from a list of measured and predicted phases of these elements, in the same method. Most of those were relaxed by a learned potential and then loosely by DFT, which in a few left the potential's cell as it was.", "In our tests the cohesive energies of 22 transition metals missed by 0.4 eV per atom on average, and a compound carries its elements' errors in proportion.", "The states at the Fermi level are averaged over about 0.1 eV.", "A label such as Y1 counts that element's sites, in the structure's order.", "The formation energy is relative to fcc Sr (ferromagnetic in r²SCAN+rVV10, unlike the real metal; the moments lower that metal by about 8 meV per Sr atom), hcp Y (ferromagnetic in r²SCAN+rVV10, unlike the real metal; the moments lower that metal by about 40 meV per Y atom) and trigonal Se.", "Our list of phases has no other structure of this formula, so none was compared."], "structure": {"cell": {"a": 8.295, "b": 11.689, "c": 4.113}, "sites": [["Sr", "2a", 0, 0, 0], ["Y", "2b", 0.5, 0, 0], ["Y", "4f", 0.25, 0.25, 0.5], ["Se", "4h", 0.2611, 0, 0.5], ["Se", "4i", 0, 0.255, 0]], "relaxed_in": "r²SCAN+rVV10", "before_relaxation": {"source": "a calculated one from the Alexandria database", "space_group": "Cmmm", "cell": {"a": 8.373, "b": 11.759, "c": 4.141}, "sites": [["Sr", "2a", 0, 0, 0], ["Y", "2b", 0.5, 0, 0], ["Y", "4f", 0.25, 0.25, 0.5], ["Se", "4h", 0.2612, 0, 0.5], ["Se", "4i", 0, 0.2551, 0]]}}, "values": {"formation_energy_eV_per_atom": -2.096, "energy_above_hull_meV_per_atom": 31, "cohesive_energy_eV_per_atom": 5.32, "band_gap_eV": 0.0, "states_at_fermi_level_per_eV_per_atom": 0.43, "unenhanced_sommerfeld_coefficient_mJ_per_K2_per_mol_of_atoms": 1.02, "density_g_per_cm3": 5.58, "volume_Å3_per_atom": 24.92, "magnetic_order": "none", "dimensions_of_bonding": 3, "is_polar": false, "nearest_neighbours_Å": {"Y–Se": 2.86, "Sr–Se": 2.98}, "neighbours": {"Sr": "6 Se (2 at 2.98 and 4 at 2.99 Å) [SrSe₆ octahedron]", "Y1": "6 Se at 2.86 Å [YSe₆ octahedron]", "Y2": "6 Se at 2.92 Å [YSe₆ octahedron]", "Se1": "4 Y (2 at 2.86 and 2 at 2.92 Å) and 2 Sr at 2.99 Å", "Se2": "5 Y (1 at 2.86 and 4 at 2.92 Å) and 1 Sr at 2.98 Å"}, "lowest_mixture_of_other_formulas": [{"formula": "YSe", "space_group": "Fm-3m", "share_of_atoms": 0.75, "formation_energy_eV_per_atom": -2.041, "structure_is_from": "the Materials Project"}, {"formula": "SrSe", "space_group": "Fm-3m", "share_of_atoms": 0.25, "formation_energy_eV_per_atom": -2.388, "structure_is_from": "the Materials Project"}], "energy_above_that_mixture_meV_per_atom": 31}, "notes_on_the_results": {"notes": ["Through its 6 Se, Sr shares edges with 2 Sr and 10 Y, and corners with 6 Y. Through its 6 Se, Y1 shares edges with 2 Sr and 10 Y, and corners with 6 Sr. Through its 6 Se, Y2 shares edges with 4 Sr and 8 Y, and corners with 6 Y (Y–Se–Y 176 to 178°).", "No lower state came from starting with parallel or opposed spins."], "on_the_method": {"known_error": "On compounds with a large volume per atom in our tests, it missed measured formation enthalpies by 0.06 eV per atom and volumes by 1.7% on average. Its competing phases and elements may have used any of our builds. Put on one zero, their energies agreed within 0.13 meV per atom in nine of ten, but about one magnetic run in fifty ended in another state."}}, "run_times": {"relaxation_and_ground_state": ["The learned potential PET-MAD, first guess at the structure, which DFT may not use (8 atoms): 9 s on 4 vCPUs (Intel Xeon).", "r²SCAN+rVV10 single point, 9 runs (8 atoms): from 8 s (150 k-points, light settings) to 16 s (432 k-points) on 4 vCPUs (AMD EPYC), summing to 1.8 min.", "r²SCAN+rVV10 single point, 4 runs (spin-polarised, light settings): from 5 s (8 atoms, 150 k-points) to 14 s (16 atoms, 84 k-points) on 16 vCPUs (AMD EPYC), summing to 46 s.", "r²SCAN+rVV10 relaxation, 2 runs (8 atoms, 4 steps): 8 s (224 k-points) and 13 s (432 k-points) on 16 vCPUs (AMD EPYC).", "r²SCAN+rVV10 single point with band energies (8 atoms, 240 k-points, bands at 185 k-points): 11 s on 16 vCPUs (AMD EPYC).", "Together these used 29 vCPU-minutes."]}}